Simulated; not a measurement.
{"step": "MoOCl4* → MoCl4* + O*", "covered_by": "H*, 20 in the cell, or 14.8 a nm²", "face": "Mo₃Si(110)", "about": "Part of a network of reactions for the thermal atomic layer deposition of Mo3Si on itself. The slab was cut from the crystal at rev-vdW-DF2's lattice (a = 4.891 Å), and is 6.7 Å thick, with its lowest 44% of atoms held and Si outermost. In rev-vdW-DF2 it had the lowest surface energy of 15 endings of 5 low-index faces that aren't polar, each in its smallest cell, at chemical potentials midway between those of the film's equilibria with its two neighbouring solids. In rev-vdW-DF2's tests of this slab with Cl, CO and an adatom, a finer k-mesh than the energies' moved an energy of adsorption by up to 0.008 eV (0.5%), a wider cell (where the site was the same) by 0.005 eV (0.3%), and more held layers by 0.05 eV (3.1%), where the percentages are of those energies' mean size.", "method": "Plane-wave PAW DFT in our DFT code. rev-vdW-DF2 made the structures and vibrations, from starts that learned potentials proposed, and r²SCAN+rVV10, optB88-vdW and RPBE are single points on those structures. optB88-vdW is close kin to rev-vdW-DF2, so their agreement shows little. RPBE has no dispersion, so it binds large fragments too weakly, to the slab and to each other. A star marks what is adsorbed. Energies are electronic, with no zero-point energy unless they say so. PET-MAD ran with D3 dispersion. The slab is Mo48Si24, with its lowest 32 atoms held, in a cell of 1.35 nm² by 25 Å, with a dipole correction. Its k-mesh is 2×2 shifted for structures and 3×3 shifted for energies, which are extrapolated from a Gaussian smearing of 0.2 eV. Each energy had a search for lower electronic states. rev-vdW-DF2's also tested for a magnet, and the other methods have spin only where it found one. In a bond or a structure the slab's atoms are marked (s) and the layer's (l), and z is from the slab's highest atom under the layer alone. Atoms count as bonded within 1.22 times the sum of their covalent radii plus 0.1 Å, and hollows of different stacking aren't told apart. Wavenumbers are with the slab held still, so by the reduced mass the stretch of a bond to one of its atoms is too low, by up to about half where that atom is much the lighter. The layer is held still too, so the stretch of a heavy atom's bond to one of its light atoms can be several times too low. The layer's copies are spectators, and whatever the equation names is added to them. Every structure has that same count, which stay whole on the slab but are arranged anew, and its energy is taken against the layer alone, as its own search arranged it, which needn't be the lowest way. What is added can squeeze the spectators into the rest of a small cell, which can cost more than on a wide face at this coverage. Only a metal atom that is added, bare or in a complex, may bond to spectators, and not if one of its ligands is their like. Any other bond to one counts as another species, and so as another step. Whether such a layer would form, or last at a process's temperature, isn't tested here. Each reactant and product is at its lowest found, in a cell of its own with the whole layer. But MoOCl4* was sought by landing the free molecule, so a lower form may lie behind a barrier. A path may pass through such a form, and the values still count from the given one.", "the_layer_alone_in_rev-vdW-DF2": {"copies_by_their_bonds": {"H to 1 Mo": 8, "H to 3 Mo": 7, "H to 1 Si": 4, "H to 1 Mo and 1 Si": 1}}, "search": "The learned potential PET-MAD began 18 scans and 40 guesses with the bonds half made, tried tops in 112 further arrangements of the spectators, and refined the lowest. DFT tried 3 of its lowest paths, and a lower one may exist. Moves between sites, of the spectators too, are taken to be faster than the step.", "known_errors": ["Against 15 barriers of small molecules on Ru, Rh, Ir and NiAl, derived from measurements (three are those of functionals that match molecular beams, one of them RPBE), the mean absolute error was 0.41 eV (46% of the mean size) in rev-vdW-DF2, 0.50 (55%) in r²SCAN+rVV10, 0.35 (39%) in optB88-vdW and 0.16 (18%) in RPBE. On average rev-vdW-DF2 put the 7 from the gas 0.56 eV (77%) too low, the 5 splittings on the surface 0.29 eV (31%) too low and the 3 recombinations 0.28 eV (22%) too high. In rev-vdW-DF2, 29 differences between them of over 0.2 eV (0.87 on average) were 58% off, and 86% had the right sign. So rev-vdW-DF2 missed our pass mark (0.2 eV and 25%, with differences under 50% off and 85% right in sign). RPBE met it. Trends between faces are barely tested. No measured case had a halogen, a precursor or a large ligand, or was on Mo or a silicide.", "In all 26 whole reactions that were checked against tabulated enthalpies (of metal halides, carbonyls and RuO₄), all four methods put the way from the gaseous precursor to the film too far uphill, by a mean 1.6 to 1.9 eV a molecule (47% to 57% of the mean size). Their spread doesn't show this error, and how it's shared among the steps is unknown.", "That check is of clean faces. Among spectators only two values were checked, water's binding among O on Ru and CO's barrier to burning among O on Rh (with 0.44 of a layer, against the measured 0.5), and the mean absolute error was 0.18 eV (20% of the mean size) in rev-vdW-DF2, 0.33 (37%) in r²SCAN+rVV10, 0.18 (21%) in optB88-vdW and 0.27 (30%) in RPBE. These are too few for a pass.", "A lower arrangement may exist. A fragment that is no step's reactant has seldom had such a start.", "Of 161 random states and tops on covered faces, a search twice as long from another seed found one lower by over 0.1 eV for 29 (18%), by 1.12 eV at most, and only a higher one for 25. It found one for 1 of the 2 that had none.", "In 14 random cases with no spin in the narrower cells, VASP's r²SCAN+rVV10 gave the saddles' heights over their two ends within 0.008 eV of this program's on average (1.0% of their mean size), and 0.04 eV at worst."], "outcome": "The top is a saddle that was converged on DFT's forces, with a negative curvature along its mode. DFT relaxations from its two sides gave the structures before and after it. Those could stop at 0.05 eV/Å, so either may be a shelf and no true minimum. The saddle's mode hardly changes the reacting Mo–O distance, so it's mainly another motion, such as a turn, a slide or an approach to the slab.", "top_above_the_reactants_eV": {"covered": {"rev-vdW-DF2": 0.7, "r²SCAN+rVV10": 0.81, "optB88-vdW": 0.66, "RPBE": 0.88, "range": "0.22 eV, 29% of their mean size (0.15 eV without RPBE)"}, "clean": {"rev-vdW-DF2": 0.47, "r²SCAN+rVV10": 0.45, "optB88-vdW": 0.46, "RPBE": 0.45}}, "top_above_the_free_molecule_eV": {"covered": {"rev-vdW-DF2": -2.27, "r²SCAN+rVV10": -2.75, "optB88-vdW": -2.21, "RPBE": -0.21, "range": "2.54 eV, 137% of their mean size (0.54 eV without RPBE)", "signs": "agree"}, "clean": {"rev-vdW-DF2": -3.01, "r²SCAN+rVV10": -3.22, "optB88-vdW": -3.04, "RPBE": -1.19}}, "rise_of_the_top_from_the_clean_face_eV": {"rev-vdW-DF2": 0.74, "r²SCAN+rVV10": 0.47, "optB88-vdW": 0.83, "RPBE": 0.98, "range": "0.51 eV, 68% of their mean size (0.36 eV without RPBE)", "signs": "agree"}, "rates": {"about": "By transition-state theory, at kT/h over the highest in free energy of the top and the two sides, with no tunnelling, diffusion or count of equivalent paths. Where two fragments meet, a constant is per site, and is to be multiplied by both coverages. The adsorbate's atoms vibrate harmonically on a rigid slab, with imaginary modes and those under 50 cm⁻¹ raised to that, which understates the entropy of what is loosely bound. They leave out the layer's own vibrations and the entropy of its arrangements. The products apart have no energy here, so no rise to them is counted.", "°C": [200, 300, 400], "forward": {"rev-vdW-DF2_zero_point_change_to_the_top_eV": 0.0, "rev-vdW-DF2_prefactor_over_the_top_at_300_°C_per_s": "1.8e+12", "log10_rate_constant_per_s": {"rev-vdW-DF2": [4.8, 6.1, 7.1], "r²SCAN+rVV10": [3.7, 5.2, 6.2], "optB88-vdW": [5.2, 6.4, 7.3], "RPBE": [2.8, 4.5, 5.6], "range": [2.4, 1.9, 1.7], "range_without_RPBE": [1.5, 1.2, 1.1]}}, "from_the_gas": {"about": "Of an ideal gas that is trapped at every collision, and then either leaves or takes this step, on 15 sites a nm². It assumes a free way to where the path begins, which may be a ready hole in the layer, so the real chance may be orders of magnitude lower.", "collisions_per_site_and_s_at_10_Pa": [5100.0, 4600.0, 4300.0], "log10_chance_per_collision_if_the_way_in_is_free": {"rev-vdW-DF2": [0.0, 0.0, 0.0], "r²SCAN+rVV10": [0.0, 0.0, 0.0], "optB88-vdW": [0.0, 0.0, 0.0], "RPBE": [-4.6, -4.8, -4.9], "range": [4.6, 4.8, 4.9], "range_without_RPBE": [0.0, 0.0, 0.0]}}}, "in_rev-vdW-DF2": {"apart": {"MoOCl4*": "Mo to 2 Mo and 2 Si; Cl to 1 Mo (×2); Cl to 1 Si; O to 1 Mo and 1 Si", "MoCl4*": "Mo to 3 Mo and 1 Si; Cl to 1 Mo (×3)"}, "along_the_path": {"before": {"eV_against_the_top_on_the_structures_mesh": -0.73, "parting_Mo1–O6_Å": 2.16, "bonded": "Mo to 2 Mo and 2 Si; Cl to 1 Mo (×2); Cl to 1 Si; O to 1 Mo and 1 Si"}, "top": {"eV_against_the_top_on_the_structures_mesh": 0.0, "parting_Mo1–O6_Å": 3.2, "bonded": "Mo to 2 Mo and 1 Si; Cl to 1 Si (×2); Cl to 1 Mo (×2); O to 2 Mo and 1 Si"}, "after": {"eV_against_the_top_on_the_structures_mesh": -0.02, "parting_Mo1–O6_Å": 3.21, "bonded": "Mo to 3 Mo and 2 Si; Cl to 1 Si (×2); Cl to 1 Mo (×2); O to 2 Mo and 1 Si"}}, "at_the_top": {"bonds_to_the_slab_Å": {"Mo1–Si(s)": [2.42], "Mo1–Mo(s)": [2.49, 3.31], "Cl2–Si(s)": [2.6], "Cl3–Mo(s)": [2.69], "Cl4–Mo(s)": [2.63], "Cl5–Si(s)": [2.29], "O6–Si(s)": [1.68], "O6–Mo(s)": [2.09, 2.15]}, "own_bonds_Å": {"Mo1–Cl2": 2.41, "Mo1–Cl3": 2.53, "Mo1–Cl4": 2.44, "Mo1–Cl5": 2.6}, "bader_charge_e": -2.63, "bader_charges_e": {"Mo1": 0.95, "Cl2": -0.53, "Cl3": -0.54, "Cl4": -0.54, "Cl5": -0.62, "O6": -1.36}, "work_function_eV": {"the_layer_alone": 5.22, "with_it": 5.07}, "wavenumbers_cm-1": "56 83 86 100 132 137 148 163 174 193 216 226 249 282 316 388 469 623", "to_the_nearest_spectators_Å": ["O6–H(l) 2.23", "Cl3–H(l) 2.62", "Cl4–H(l) 2.72"], "structure_Å": "Mo1 0.00 0.00 1.40; Cl2 -0.62 2.05 2.50; Cl3 -2.50 -0.21 1.72; Cl4 0.91 -2.23 1.77; Cl5 2.45 0.57 2.03; O6 0.37 2.88 0.07; Mo(s) 1.36 -2.04 -0.82; Mo(s) 0.54 0.94 -0.84; Si(s) -1.01 -1.24 -0.41; Si(s) -1.29 2.65 0.06; Mo(s) -2.61 0.72 -0.81; Si(s) 2.87 0.05 -0.16; Mo(s) 0.95 3.64 -1.79; H(l) 0.09 5.03 -0.44; H(l) -3.80 -0.83 -0.47; H(l) 0.28 -3.67 -0.45"}}, "doubts": ["The barrier to getting through the layer from the gas has no estimate here, and may be what limits this step.", "Some of these results are doubtful; see the notes after them."], "notes_on_the_results": {"doubts": ["On PET-MAD 6 of 56 starts of MoOCl4* broke up, so it may split where it reaches the slab, as most of those starts put it in a ready hole in the layer. Its state is only the lowest that stayed whole.", "In rev-vdW-DF2 1 of 5 starts of MoCl4* didn't stay as they were. The lowest of those became MoCl3* + Cl*, 0.47 eV above the given state, which may be short-lived.", "On PET-MAD 41 of 112 starts of MoCl4* on the clean face broke up, so it may split as it lands. Its state is only the lowest that stayed whole.", "On a rigid slab the saddle has no imaginary mode, so its lowest one is left out of the rates."]}, "run_times": ["a search for a fragment's layers with the learned potential PET-MAD (104 atoms): 1,509 s on 16 vCPUs (AMD EPYC).", "anneals by molecular dynamics, and relaxations with a learned potential, and not DFT (92 atoms): 93 s on one shared H100.", "relaxations with a learned potential, and not DFT (92 atoms): 1 s on one shared H100.", "rev-vdW-DF2 relaxation of a slab in our DFT code, 5 runs (92 atoms): 100 to 196 s each on 16 vCPUs (AMD EPYC, Intel Xeon).", "rev-vdW-DF2 single point on a slab in our DFT code, with a search for lower electronic states, 4 runs (92 to 98 atoms): 45 to 557 s each on 16 vCPUs (AMD EPYC, Intel Xeon).", "a search for a fragment's poses with the learned potential PET-MAD (78 atoms): 909 s on 16 vCPUs (AMD EPYC).", "a search for a step's saddles with the learned potential PET-MAD, 2 runs (78 to 98 atoms): 770 to 1,740 s each on 16 vCPUs (AMD EPYC).", "a search for a fragment's poses among spectators with the learned potential PET-MAD (98 atoms): 905 s on 16 vCPUs (Intel Xeon).", "rev-vdW-DF2 search for a saddle and its ends in our DFT code, with the learned potential PET-MAD choosing the steps (98 atoms): 1,473 s on 16 vCPUs (Intel Xeon).", "r²SCAN+rVV10 single point on a slab in our DFT code, with a search for lower electronic states, 2 runs (92 to 98 atoms): 256 to 319 s each on 16 vCPUs (Intel Xeon).", "optB88-vdW single point on a slab in our DFT code, with a search for lower electronic states, 2 runs (92 to 98 atoms): 59 to 185 s each on 16 vCPUs (AMD EPYC, Intel Xeon).", "RPBE single point on a slab in our DFT code, with a search for lower electronic states, 2 runs (92 to 98 atoms): 49 to 82 s each on 16 vCPUs (AMD EPYC, Intel Xeon).", "rev-vdW-DF2 force constants of an adsorbate by finite differences in our DFT code (98 atoms): 1,123 s on 16 vCPUs (Intel Xeon)."]}